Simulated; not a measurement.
{"formula": "Hf2TeS6", "space_group": "C2/m", "property": "point defect", "of": {"defect": "P on S's site", "site": ["S", "4i", 0.4932, 0, 0.7389]}, "method": {"name": "HSE06 supercell at one k-point, with the atoms held where r²SCAN+rVV10 left them after a search in PBEsol, and corrected for its size", "program": "VASP 6.6.1, with our DFT code for the band gap and the permittivities, and pydefect 0.10.1 for the correction"}, "notes": ["Charges from +3 to −1 were calculated, in a supercell of 54 atoms whose images lie 11.0 Å apart. There, at one mean-value k-point, away from Γ, VASP relaxed 19 defect structures with PBEsol, and then, with r²SCAN+rVV10, the best at each charge that the defect held. A relaxation stops, often at its first step in the second functional, once it is predicted to gain under 4 meV more in the first or 8 meV in the second, and that gain is counted. One that runs out of steps may have up to 50 meV left. The size correction (after Kumagai and Oba) uses a static permittivity of 5 to 137 by axis. Of three sites it is on the one that is lowest at a charge of −1, by 0.52 and 0.94 eV in PBEsol. Its other charges were started only there, and on another site its levels may differ.", "VASP then ran HSE06 on four of the defect's structures and on the perfect cell, with the atoms held. Those are the states that were stable in r²SCAN or might become so, and the hybrid hasn't tested any other charge. The valence-band top is the perfect cell's highest level, moved by r²SCAN's step from its k-point to the true top, and the gap of 1.8 eV is HSE06's by our DFT code. These values leave out spin–orbit coupling, which hardly changes the ground state's gap.", "The remaining notes are on the crystal's structure and ground state.", "The gap in r²SCAN+rVV10 is typically 20 to 30% too narrow, by our tests."], "caution": "Some of these results are doubtful; see the notes after them.", "structure": {"cell": {"a": 16.123, "b": 3.676, "c": 7.354, "beta": 102.36}, "sites": [["Hf", "4i", 0.3307, 0, 0.6625], ["Te", "2a", 0, 0, 0], ["S", "4i", 0.1673, 0, 0.0951], ["S", "4i", 0.1698, 0, 0.5785], ["S", "4i", 0.4932, 0, 0.7389]], "relaxed_in": "r²SCAN+rVV10", "starting_structure": "a calculated one from the Alexandria database"}, "values": {"host_band_gap_eV": 1.75, "stable_charges": null, "transition_levels": [{"charges": "+3/-1", "above_valence_band_eV": null, "below_conduction_band_eV": null}]}, "ground_state": {"method": "r²SCAN+rVV10", "program": "our DFT code", "energy_above_hull_meV_per_atom": 71, "magnetic_order": "none"}, "notes_on_the_results": {"notes": ["As the Fermi level rises through the gap, the defect's charge seems to go from +3 to −1. (+3/−1) isn't settled: at a charge of 0, the search for a trapped hole found only one that has at most a quarter of its orbital on any one atom, and whose depth this method can't give. Whatever that state's energy, the charges +1 and −1 cross 0.60 eV above the valence-band top and 1.15 eV below the conduction-band bottom, so the acceptor level is at least that deep. The charge of +3 may not be stable at all, since the state at a charge of 0 may lie lower.", "Counting from the valence-band top, the study from r²SCAN+rVV10's energies, in the same gap, has (+3/−1) unsettled at 0.68 eV.", "At a charge of −1, it has 2 Te at 2.53 Å and 1 Hf at 2.64 Å, where S had 1 Hf at 2.56 Å and 2 Te at 2.64 Å. At a charge of +3, it has 2 S at 2.11 to 2.17 Å and 1 Hf at 2.71 Å, where S had 1 Hf at 2.56 Å and 2 Te at 2.64 Å (of which 2 Te are now 3.46 to 4.34 Å away), and lies 1.7 Å off the site.", "These further numbers aren't settled. By HSE06's own states, at +3, +2, +1 and −1, (+3/−1) lies 0.83 eV above the valence-band top.", "No charge more positive than +3 was calculated, though it may reach one, so a level may be missing. Only the nearest neighbours are listed, so longer bonds may be left out."], "on_the_method": {"known_error": "Only two deep acceptors' levels were checked, which were 0.06 and 0.13 eV deeper than measured."}}, "run_times": {"this_property": ["Our DFT code, r²SCAN single point, 2 runs (9 atoms): 9 s (36 k-points) and 13 s (200 k-points) on 4 vCPUs (AMD EPYC).", "Our DFT code, r²SCAN single point with band energies, 3 runs (9 atoms, 36 k-points): from 11 s (bands at 25 k-points) to 22 s (bands at 110 k-points) on 4 vCPUs (AMD EPYC), summing to 48 s.", "Our DFT code, HSE06 single point with band energies (9 atoms, 80 k-points, bands at 4 k-points): 97 s on 16 vCPUs (AMD EPYC).", "Our DFT code, r²SCAN single point with band energies (9 atoms, 96 k-points, bands at 4 k-points): 18 s on 4 vCPUs (Intel Xeon).", "Our DFT code, r²SCAN DFPT Γ-point phonons, permittivity and Born charges with their ground state (9 atoms, 80 k-points, further k-points of its own for the field's response): 38 s on 16 vCPUs (AMD EPYC).", "Our DFT code, r²SCAN DFPT Γ-point phonons with their ground state (9 atoms, 288 k-points): 74 s on 16 vCPUs (Intel Xeon).", "pydefect, finite-size charge corrections, 31 runs: 2 to 4 s each on 4 vCPUs (AMD EPYC), summing to 1.8 min.", "Its runs, timed or not, include those on the perfect crystal, and the semilocal search for the defect's structures."]}}